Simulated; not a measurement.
{"formula": "SrNb4O6", "space_group": "P4/mmm", "property": "shifts of the vibrations at Γ with pressure", "method": {"name": "harmonic modes at Γ, from force constants by perturbation theory in r²SCAN, in cells with 2% less and more volume, with the shape and atoms relaxed", "program": "The DFT code, with our own scripts for the modes and their slopes", "known_error": "In our only test on a metal, Sb, the slope was nearly twice the measured one, while in 14 insulators without moments, half of 62 measured slopes, all under 10 cm⁻¹ per GPa, were met within 0.4."}, "notes": ["A Grüneisen parameter is −d ln ν/d ln V, and a slope is that times the frequency over the bulk modulus, both at zero pressure and 0 K.", "In our tests, two codes' Grüneisen parameters differed by up to 0.15 for lines above 170 cm⁻¹, and mostly by up to 0.4 for those from 90 to 150, and none under 90 was compared. For a line near 90 cm⁻¹ that pressure softens fast, they were −5.9 and −4.4.", "The k-points can move a metal's low modes far: in our tests a denser mesh raised one by half in one metal, and made a large imaginary one real in another."], "caution": "Some of these results are doubtful; see the notes after them.", "values": {"highest_mode_slope_cm-1_per_GPa": 8.2, "highest_mode_gruneisen_parameter": 2.35, "least_gruneisen_parameter_of_modes_from_50_cm-1": -0.44, "modes": [{"frequency_cm-1": 53, "symmetry": "Eu", "allowed_in": "infrared", "gruneisen_parameter": 8.0, "slope_cm-1_per_GPa": 2.1, "kinetic_energy_and_motion": "Sr 57%, Nb 35%"}, {"frequency_cm-1": 60, "symmetry": "Eg", "allowed_in": "Raman", "gruneisen_parameter": 5.3, "slope_cm-1_per_GPa": 1.5, "kinetic_energy_and_motion": "Sr 81%, Nb 16%"}, {"frequency_cm-1": 82, "symmetry": "Eu", "allowed_in": "infrared", "gruneisen_parameter": 4.8, "slope_cm-1_per_GPa": 1.9, "kinetic_energy_and_motion": "Nb 49%, O 31%, Sr 20%"}, {"frequency_cm-1": 89, "symmetry": "Eg", "allowed_in": "Raman", "gruneisen_parameter": 2.4, "slope_cm-1_per_GPa": 1.0, "kinetic_energy_and_motion": "Nb 68%, Sr 18%"}, {"frequency_cm-1": 93, "symmetry": "A2u", "allowed_in": "infrared", "gruneisen_parameter": 4.8, "slope_cm-1_per_GPa": 2.1, "kinetic_energy_and_motion": "Sr 81%"}, {"frequency_cm-1": 113, "symmetry": "A1g", "allowed_in": "Raman", "gruneisen_parameter": 2.8, "slope_cm-1_per_GPa": 1.5, "kinetic_energy_and_motion": "Sr 94%"}, {"frequency_cm-1": 136, "symmetry": "Eu", "allowed_in": "infrared", "gruneisen_parameter": 1.4, "slope_cm-1_per_GPa": 1.0, "kinetic_energy_and_motion": "Nb 66%, O 32%"}, {"frequency_cm-1": 152, "symmetry": "A2u", "allowed_in": "infrared", "gruneisen_parameter": 2.3, "slope_cm-1_per_GPa": 1.7, "kinetic_energy_and_motion": "Nb 72%, O 26%"}, {"frequency_cm-1": 159, "symmetry": "Eu", "allowed_in": "infrared", "gruneisen_parameter": 1.9, "slope_cm-1_per_GPa": 1.5, "kinetic_energy_and_motion": "Nb 77%, O 21%"}, {"frequency_cm-1": 167, "symmetry": "A1g", "allowed_in": "Raman", "gruneisen_parameter": 2.3, "slope_cm-1_per_GPa": 1.9, "kinetic_energy_and_motion": "Nb 78%, O 16%"}, {"frequency_cm-1": 174, "symmetry": "Eg", "allowed_in": "Raman", "gruneisen_parameter": 1.07, "slope_cm-1_per_GPa": 0.9, "kinetic_energy_and_motion": "Nb 84%, O 16%"}, {"frequency_cm-1": 180, "symmetry": "A2u", "allowed_in": "infrared", "gruneisen_parameter": 2.03, "slope_cm-1_per_GPa": 1.8, "kinetic_energy_and_motion": "Nb 90%"}, {"frequency_cm-1": 183, "symmetry": "Eu", "allowed_in": "infrared", "gruneisen_parameter": 1.57, "slope_cm-1_per_GPa": 1.4, "kinetic_energy_and_motion": "Nb 91%"}, {"frequency_cm-1": 193, "symmetry": "B2u", "allowed_in": "neither Raman nor infrared", "gruneisen_parameter": 0.92, "slope_cm-1_per_GPa": 0.9, "kinetic_energy_and_motion": "Nb 91%"}, {"frequency_cm-1": 198, "symmetry": "Eg", "allowed_in": "Raman", "gruneisen_parameter": 2.19, "slope_cm-1_per_GPa": 2.1, "kinetic_energy_and_motion": "Nb 92%"}, {"frequency_cm-1": 216, "symmetry": "B1g", "allowed_in": "Raman", "gruneisen_parameter": 1.12, "slope_cm-1_per_GPa": 1.2, "kinetic_energy_and_motion": "Nb 95%"}, {"frequency_cm-1": 224, "symmetry": "Eu", "allowed_in": "infrared", "gruneisen_parameter": 1.81, "slope_cm-1_per_GPa": 2.0, "kinetic_energy_and_motion": "Nb 50%, O 48%"}, {"frequency_cm-1": 260, "symmetry": "A2u", "allowed_in": "infrared", "gruneisen_parameter": 1.5, "slope_cm-1_per_GPa": 1.9, "kinetic_energy_and_motion": "Nb 83%, O 16%"}, {"frequency_cm-1": 272, "symmetry": "Eg", "allowed_in": "Raman", "gruneisen_parameter": 0.39, "slope_cm-1_per_GPa": 0.5, "kinetic_energy_and_motion": "O 91%"}, {"frequency_cm-1": 273, "symmetry": "A1g", "allowed_in": "Raman", "gruneisen_parameter": 1.58, "slope_cm-1_per_GPa": 2.1, "kinetic_energy_and_motion": "Nb 99%"}, {"frequency_cm-1": 275, "symmetry": "B2u", "allowed_in": "neither Raman nor infrared", "gruneisen_parameter": 0.68, "slope_cm-1_per_GPa": 0.9, "kinetic_energy_and_motion": "O 100%"}, {"frequency_cm-1": 299, "symmetry": "A2u", "allowed_in": "infrared", "gruneisen_parameter": -0.44, "slope_cm-1_per_GPa": -0.6, "kinetic_energy_and_motion": "O 90%"}, {"frequency_cm-1": 303, "symmetry": "Eu", "allowed_in": "infrared", "gruneisen_parameter": 1.19, "slope_cm-1_per_GPa": 1.8, "kinetic_energy_and_motion": "O 83%, Nb 17%"}, {"frequency_cm-1": 304, "symmetry": "A1g", "allowed_in": "Raman", "gruneisen_parameter": -0.14, "slope_cm-1_per_GPa": -0.2, "kinetic_energy_and_motion": "O 95%"}, {"frequency_cm-1": 312, "symmetry": "Eu", "allowed_in": "infrared", "gruneisen_parameter": 0.44, "slope_cm-1_per_GPa": 0.7, "kinetic_energy_and_motion": "O 85%, Nb 15%"}, {"frequency_cm-1": 313, "symmetry": "Eg", "allowed_in": "Raman", "gruneisen_parameter": 0.39, "slope_cm-1_per_GPa": 0.6, "kinetic_energy_and_motion": "O 82%, Nb 17%"}, {"frequency_cm-1": 317, "symmetry": "Eu", "allowed_in": "infrared", "gruneisen_parameter": -0.05, "slope_cm-1_per_GPa": -0.1, "kinetic_energy_and_motion": "O 92%"}, {"frequency_cm-1": 404, "symmetry": "A2u", "allowed_in": "infrared", "gruneisen_parameter": 0.56, "slope_cm-1_per_GPa": 1.1, "kinetic_energy_and_motion": "O 65%, Nb 35%"}, {"frequency_cm-1": 445, "symmetry": "B2u", "allowed_in": "neither Raman nor infrared", "gruneisen_parameter": 0.94, "slope_cm-1_per_GPa": 2.0, "kinetic_energy_and_motion": "O 93%; stretches Nb–O"}, {"frequency_cm-1": 445, "symmetry": "B1g", "allowed_in": "Raman", "gruneisen_parameter": 1.01, "slope_cm-1_per_GPa": 2.2, "kinetic_energy_and_motion": "O 95%; stretches Nb–O"}, {"frequency_cm-1": 477, "symmetry": "Eu", "allowed_in": "infrared", "gruneisen_parameter": 2.2, "slope_cm-1_per_GPa": 5.1, "kinetic_energy_and_motion": "O 99%; stretches Nb–O"}, {"frequency_cm-1": 491, "symmetry": "A2u", "allowed_in": "infrared", "gruneisen_parameter": 1.17, "slope_cm-1_per_GPa": 2.8, "kinetic_energy_and_motion": "O 83%, Nb 17%; stretches Nb–O"}, {"frequency_cm-1": 492, "symmetry": "A1g", "allowed_in": "Raman", "gruneisen_parameter": 0.8, "slope_cm-1_per_GPa": 1.9, "kinetic_energy_and_motion": "O 88%; stretches Nb–O"}, {"frequency_cm-1": 516, "symmetry": "Eu", "allowed_in": "infrared", "gruneisen_parameter": 2.49, "slope_cm-1_per_GPa": 6.3, "kinetic_energy_and_motion": "O 89%; stretches Nb–O"}, {"frequency_cm-1": 526, "symmetry": "Eu", "allowed_in": "infrared", "gruneisen_parameter": 2.27, "slope_cm-1_per_GPa": 5.8, "kinetic_energy_and_motion": "O 93%; stretches Nb–O"}, {"frequency_cm-1": 526, "symmetry": "Eg", "allowed_in": "Raman", "gruneisen_parameter": 2.28, "slope_cm-1_per_GPa": 5.9, "kinetic_energy_and_motion": "O 93%; stretches Nb–O"}, {"frequency_cm-1": 537, "symmetry": "Eg", "allowed_in": "Raman", "gruneisen_parameter": 2.23, "slope_cm-1_per_GPa": 5.8, "kinetic_energy_and_motion": "O 92%; stretches Nb–O"}, {"frequency_cm-1": 538, "symmetry": "Eu", "allowed_in": "infrared", "gruneisen_parameter": 2.21, "slope_cm-1_per_GPa": 5.8, "kinetic_energy_and_motion": "O 92%; stretches Nb–O"}, {"frequency_cm-1": 544, "symmetry": "B2u", "allowed_in": "neither Raman nor infrared", "gruneisen_parameter": 1.64, "slope_cm-1_per_GPa": 4.3, "kinetic_energy_and_motion": "O 99%; stretches Nb–O"}, {"frequency_cm-1": 551, "symmetry": "A2u", "allowed_in": "infrared", "gruneisen_parameter": 1.47, "slope_cm-1_per_GPa": 4.0, "kinetic_energy_and_motion": "O 98%; stretches Nb–O"}, {"frequency_cm-1": 646, "symmetry": "A2u", "allowed_in": "infrared", "gruneisen_parameter": 2.61, "slope_cm-1_per_GPa": 8.2, "kinetic_energy_and_motion": "O 90%; stretches Nb–O"}, {"frequency_cm-1": 720, "symmetry": "A1g", "allowed_in": "Raman", "gruneisen_parameter": 2.35, "slope_cm-1_per_GPa": 8.2, "kinetic_energy_and_motion": "O 100%; stretches Nb–O"}], "bulk_modulus_GPa": 205, "percent_change_of_axes_for_1_percent_of_volume": {"a": 0.3, "c": 0.39}}, "structure": {"cell": {"a": 4.172, "c": 16.238}, "sites": [["Sr", "2g", 0, 0, 0.125], ["Nb", "1c", 0.5, 0.5, 0], ["Nb", "1d", 0.5, 0.5, 0.5], ["Nb", "2h", 0.5, 0.5, 0.2485], ["Nb", "4i", 0, 0.5, 0.3685], ["O", "2e", 0, 0.5, 0.5], ["O", "2f", 0, 0.5, 0], ["O", "2g", 0, 0, 0.3738], ["O", "2h", 0.5, 0.5, 0.119], ["O", "4i", 0, 0.5, 0.2378]], "relaxed_in": "r²SCAN", "starting_structure": "a calculated one from the Materials Project"}, "ground_state": {"method": "r²SCAN", "program": "dft", "energy_above_hull_meV_per_atom": 12, "magnetic_order": "none"}, "notes_on_the_results": {"notes": ["If it's really a metal, free electrons largely hide the infrared lines.", "In its harmonic spectrum, by frozen waves, a mode at Γ or on the zone's boundary is too soft, beside the calculation's noise, to be sure of its frequency or that it's real.", "The remaining notes are on the crystal's structure and ground state.", "Another structure of this formula, in space group P4/mmm too but with its atoms arranged differently, lies 7 meV per atom below the crystal."]}, "run_times": {"this_property": ["r²SCAN relaxation in a fixed cell, 5 runs (22 atoms, 288 k-points): from 23 s (3 steps) to 39 s (5 steps) on 16 vCPUs (AMD EPYC), summing to 2.6 min.", "r²SCAN DFPT Γ-point phonons with their ground state, 3 runs (22 atoms, 288 k-points): 40 to 46 min each on 16 vCPUs (AMD EPYC), summing to 2.2 h.", "Together these used 35 vCPU-hours."]}}